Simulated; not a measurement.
{"formula": "Y3As2", "space_group": "P-3m1", "property": "relaxed structure and formation energy", "method": {"name": "r²SCAN+rVV10", "program": "dft", "known_error": "On layered crystals in our tests, it missed measured formation enthalpies by 0.08 eV per atom and volumes by 1.9% on average. Its competing phases and elements may have used any of our builds. Put on one zero, their energies agreed within 0.13 meV per atom in nine of ten, but about one magnetic run in fifty ended in another state."}, "notes": ["A learned potential took the relaxation's first steps, and DFT finished it. No distortion of lower symmetry was looked for, except any that an order of spins or orbitals brings, so the crystal may be unstable against one.", "The hull is built from a list of measured and predicted phases of these elements, in the same method. Most of those were relaxed by a learned potential and then loosely by DFT, which in a few left the potential's cell as it was.", "In our tests the cohesive energies of 22 transition metals missed by 0.4 eV per atom on average, and a compound carries its elements' errors in proportion.", "The states at the Fermi level are averaged over about 0.1 eV.", "A label such as Y1 counts that element's sites, in the structure's order."], "values": {"formation_energy_eV_per_atom": -1.392, "energy_above_hull_meV_per_atom": 72, "cohesive_energy_eV_per_atom": 5.22, "band_gap_eV": 0.0, "states_at_fermi_level_per_eV_per_atom": 0.44, "unenhanced_sommerfeld_coefficient_mJ_per_K2_per_mol_of_atoms": 1.05, "density_g_per_cm3": 5.07, "volume_Å3_per_atom": 27.3, "magnetic_order": "none", "dimensions_of_bonding": 2, "is_polar": false, "nearest_neighbours_Å": {"Y–As": 2.81}, "neighbours": {"Y1": "6 As at 2.89 Å [YAs₆ octahedron]", "Y2": "3 As at 2.81 Å [YAs₃, with angles of 92°]", "As": "6 Y (3 at 2.81 and 3 at 2.89 Å)"}, "shortest_distances_of_other_pairs_Å": {"Y–Y": 3.86}, "lowest_mixture_of_other_formulas": [{"formula": "YAs", "space_group": "Fm-3m", "share_of_atoms": 0.8, "formation_energy_eV_per_atom": -1.831, "structure_is_from": "the Materials Project"}, {"formula": "Y", "share_of_atoms": 0.2}], "energy_above_that_mixture_meV_per_atom": 72}, "structure": {"cell": {"a": 4.058, "c": 9.573}, "sites": [["Y", "1a", 0, 0, 0], ["Y", "2d", "1/3", "2/3", 0.3395], ["As", "2d", "1/3", "2/3", 0.8232]], "relaxed_in": "r²SCAN+rVV10", "before_relaxation": {"source": "a calculated one from the Alexandria database", "space_group": "P-3m1", "cell": {"a": 4.08, "c": 9.566}, "sites": [["Y", "1a", 0, 0, 0], ["Y", "2d", "1/3", "2/3", 0.3406], ["As", "2d", "1/3", "2/3", 0.8222]]}}, "notes_on_the_results": {"notes": ["Through its 6 As, Y1 shares edges with 12 Y, and corners with 6 Y (Y–As–Y 178°). Through its 3 As, Y2 shares edges with 3 Y, and corners with 9 Y (Y–As–Y 92 to 178°).", "The strongest bonds, judged by their lengths, form layers, and the shortest contact between those is Y–Y at 3.86 Å.", "The formation energy is relative to hcp Y (ferromagnetic in r²SCAN+rVV10, unlike the real metal; the moments lower that metal by about 40 meV per Y atom) and grey As.", "Another structure of this formula, one built by analogy in space group Pnma, lies 20 meV per atom below the crystal. That structure has a formation energy of −1.412 eV per atom and 25.0 Å³ per atom, and is listed with 20 atoms in its primitive cell. On its own mesh of k-points, that structure's gap is zero in r²SCAN+rVV10 (a full calculation may find another magnetic order, and a gap that differs by about 1 eV).", "No lower state came from starting with parallel or opposed spins. The first, coarse run had moments, which died in the relaxation."]}, "run_times": {"relaxation_and_ground_state": ["The learned potential PET-MAD, first guess at the structure, which DFT may not use (5 atoms): 23 s on 4 vCPUs (Intel Xeon).", "r²SCAN+rVV10 single point, 10 runs: from 5 s (5 atoms, 243 k-points, light settings) to 17 s (10 atoms, 144 k-points, spin-polarised, light settings) on 4 vCPUs, summing to 1.7 min.", "r²SCAN+rVV10 single point, 2 runs (10 atoms, 144 k-points, spin-polarised, light settings): 11 to 17 s each on 16 vCPUs (AMD EPYC).", "r²SCAN+rVV10 relaxation, 2 runs (5 atoms, 243 k-points, spin-polarised, 4 steps): 12 to 13 s each on 16 vCPUs.", "r²SCAN+rVV10 single point with band energies (5 atoms, 400 k-points, bands at 206 k-points): 5 s on 16 vCPUs (AMD EPYC).", "Together these used 24 vCPU-minutes."]}}